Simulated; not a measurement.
{"material": "amorphous SiO₂/largely crystalline HfO₂ with an oxide layer of 75% P and 25% Sr", "family": "dipole layers between amorphous silica and largely crystalline hafnia", "design": {"dopant": "Sr", "codopant": "P", "share": 75}, "added_cations_1e14_per_cm2": {"P": 5.44, "Sr": 1.81}, "method": "Learned potentials made this structure. NEP89 quenched the two films, and PET-MAD relaxed them, and then, with every mass set to 25 u, melted the middle of the stack at 5000 K, held it at 3200 K for 4.5 ps, cooled it to 1400 K in 9 ps and then to 100 K, and relaxed it. r²SCAN at 500 eV (PAW, Γ point, dipole correction) then relaxed it for up to 12 steps, towards 0.12 eV/Å. Atoms tagged 0 stayed where the potentials put them, and those tagged 2 moved as one body. The undoped stacks' and crystalline oxides' values were calculated beforehand in the DFT code, with the same PAW files. A threshold shift is the vacuum step of a blank, which is the same stack with a layer of HfO₂, less this stack's. In trials with P alone, no chain of bonds joined the silica to the hafnia in 3 of 16 cells. The shift of such a cell is that of two separate faces with the oxide between them, and not of a bonded gate stack.", "check_against_measurements": "This method missed its check: for six elements, differences between mean shifts were 0.32 V off, where 0.25 was allowed and predicting no change gives 0.44. That supports a large change's direction, and not its size. The other quantities are unchecked. No measured shift was compared for P. Measured with Sr alone, in other stacks: the most negative of five caps of unknown dose (Kirsch et al., Applied Physics Letters, 2008), whose shifts were 0.25 to 0.6 V in size (Sivasubramani et al., VLSI Symposium 2007).", "limits": "There is no silicon channel, gate metal or fixed charge, and the layer was put at the interface by hand. The potentials have no explicit long-range electrostatics. PET-MAD's energies favour large dipoles more than r²SCAN's do, so it probably exaggerates differences between layers. The slab's free faces can set its gap. The melt's height is fixed by an assumed volume for each oxide, which the added thickness mostly repeats.", "note": "This is one small glass. Its step scatters from glass to glass by 0.6 to 1.2 V, depending on the layer, so only the mean of many is a prediction. A state's shares are as the DFT code divides it among the atoms, and another division would give other shares.", "zero_of_the_shifts": "The blank only adds HfO₂ to HfO₂, which should shift nothing, yet its vacuum step lies 0.26 ± 0.05 V from that of the stack with no layer, for an unknown cause. So the zero of these shifts is unsure by about that much, and those from the blank were mostly more negative than the measured ones.", "threshold_shift_of_all_cells_V": {"mean": -0.526, "standard_error": 0.096, "cells": 126, "mean_from_the_stack_with_no_layer": -0.262}, "r2SCAN": {"vacuum_step_hafnia_less_silica_eV": -0.984, "slab_gap_eV": 4.102, "highest_filled_state_shares": {"Si": 0.0, "O": 0.96, "Hf": 0.01, "P": 0.01, "Sr": 0.01}, "lowest_empty_state_shares": {"Si": 0.0, "O": 0.39, "Hf": 0.61, "P": 0.0, "Sr": 0.0}, "threshold_shift_V": 0.133, "largest_force_left_eV_per_angstrom": 0.086, "dopants": {"P": {"effective_coordination_number": 3.82, "oxygen_bond_angstrom": 1.538, "share_of_its_oxygens_on_Si": 0.0, "share_of_its_oxygens_on_Hf": 0.52}, "Sr": {"effective_coordination_number": 4.08, "oxygen_bond_angstrom": 2.477, "share_of_its_oxygens_on_Si": 0.0, "share_of_its_oxygens_on_Hf": 0.33}}, "Si_O_Si_bridges": 48, "oxygens_on_one_Si": 0, "O_O_bonds": 0}, "structure_from_the_learned_potentials": {"cell_angstrom": [10.5, 10.5, 30.0], "elements": "Si O Si O O O O O O Si O O O O Si Si O Si O Si O O O O Si O Si Si O O Si O O Si Si Si O O O Si O Si O O O Si Si Si Si O O O O O O O O O O O Si Si O O Si O O Si O O O O O O O Hf Hf O O Hf O O O Hf O O Hf O Hf O O Hf O Hf O O Hf Hf O O Hf O O Hf O O O O Hf Hf Hf O O O O O Hf O Hf O O O O O O O O Hf Hf O O O Hf Hf Hf O O O O O O Hf Hf O P O O O O O P P O O Sr O Sr O O O P O O P O O P O O", "tags": "0001010000110101000111100111100111110110010100100001100100011101111000111121211111212121212121111122121121212222111221222221121112212212122212221111111111111111111111111", "positions_angstrom": [[9.522, 5.212, 6.372], [1.116, 10.161, 7.582], [8.882, 2.516, 6.365], [1.516, 9.896, 11.74], [2.77, 6.05, 5.539], [8.2, 2.957, 12.368], [8.828, 3.955, 5.588], [6.67, 3.954, 8.938], [2.35, 8.626, 5.657], [1.227, 9.735, 5.992], [0.404, 7.536, 12.416], [9.128, 5.517, 12.439], [7.623, 1.512, 6.098], [4.592, 8.307, 10.003], [9.323, 7.994, 6.311], [3.388, 4.425, 9.114], [2.025, 3.406, 5.277], [4.542, 7.228, 8.822], [2.175, 1.933, 7.327], [2.671, 0.396, 11.127], [8.583, 1.208, 10.458], [0.77, 1.882, 9.477], [2.33, 1.919, 11.558], [5.944, 7.46, 8.004], [6.15, 8.318, 6.624], [4.074, 10.308, 11.66], [9.408, 7.063, 11.964], [10.276, 8.049, 9.371], [2.756, 0.293, 9.5], [8.635, 5.38, 7.739], [1.447, 2.0, 5.87], [7.388, 9.375, 10.418], [6.195, 2.104, 10.872], [7.224, 9.215, 12.036], [9.231, 4.054, 11.705], [1.327, 2.873, 10.672], [1.71, 0.561, 5.149], [4.274, 3.113, 9.432], [5.788, 8.532, 12.358], [3.375, 7.465, 6.107], [9.518, 6.581, 5.529], [7.547, 1.633, 11.65], [7.717, 8.217, 6.204], [4.248, 5.76, 9.468], [3.365, 7.484, 7.733], [2.111, 4.739, 6.253], [1.577, 8.257, 11.563], [8.258, 4.146, 8.714], [6.875, 0.624, 7.264], [3.033, 4.495, 7.548], [9.944, 7.774, 7.817], [7.346, 0.281, 12.566], [0.219, 3.415, 11.718], [5.924, 9.937, 6.716], [8.842, 2.826, 7.963], [9.918, 9.594, 9.718], [4.935, 7.755, 5.652], [0.576, 4.932, 6.751], [10.242, 9.147, 5.623], [1.292, 7.88, 9.975], [8.485, 10.306, 9.657], [5.803, 2.655, 9.391], [5.98, 1.523, 8.256], [9.347, 7.107, 10.332], [4.401, 8.713, 11.55], [8.91, 4.308, 10.155], [8.348, 8.155, 12.569], [1.67, 0.915, 8.48], [10.326, 1.927, 5.993], [8.086, 10.448, 8.109], [2.067, 4.18, 10.037], [3.086, 7.863, 12.034], [3.087, 1.256, 19.093], [1.198, 6.933, 17.547], [1.417, 4.649, 24.846], [1.661, 10.33, 19.331], [8.422, 6.094, 23.316], [5.386, 9.129, 17.781], [10.193, 0.469, 19.426], [8.226, 10.34, 19.565], [6.723, 1.326, 19.252], [4.877, 1.213, 21.081], [6.665, 2.258, 22.84], [10.193, 2.2, 20.647], [1.411, 2.205, 24.783], [6.623, 4.123, 19.22], [3.166, 3.501, 24.422], [1.418, 6.383, 21.294], [6.667, 3.508, 24.427], [1.212, 3.472, 20.224], [4.92, 9.9, 24.843], [3.088, 2.599, 20.627], [10.164, 7.501, 22.825], [2.977, 7.64, 20.728], [8.355, 1.057, 21.207], [3.528, 9.394, 19.953], [4.931, 0.226, 19.131], [4.834, 5.176, 19.455], [6.67, 10.228, 23.029], [8.423, 9.906, 24.84], [6.579, 2.602, 20.764], [3.17, 4.972, 23.031], [6.342, 9.477, 20.125], [6.86, 7.75, 20.818], [10.167, 10.227, 23.019], [4.847, 3.763, 21.01], [3.165, 2.251, 22.835], [1.142, 8.663, 20.312], [4.92, 0.842, 23.32], [10.17, 8.755, 24.409], [1.418, 0.839, 23.308], [10.159, 2.255, 22.829], [1.366, 8.344, 15.396], [8.829, 3.053, 16.255], [8.359, 6.211, 21.088], [8.418, 2.213, 24.792], [4.92, 6.09, 23.319], [8.53, 3.527, 20.966], [3.172, 8.753, 24.413], [6.68, 7.506, 22.834], [3.174, 7.499, 22.83], [3.172, 10.224, 23.022], [4.914, 4.652, 24.851], [3.463, 7.429, 16.496], [8.667, 8.769, 20.831], [1.42, 7.458, 24.778], [10.325, 5.699, 19.374], [8.536, 4.76, 19.427], [10.182, 7.308, 20.618], [8.43, 7.462, 24.791], [6.669, 4.979, 23.037], [3.151, 6.405, 19.235], [8.418, 0.846, 23.314], [1.419, 6.086, 23.312], [1.653, 5.035, 18.434], [4.913, 2.208, 24.796], [8.301, 5.738, 17.329], [4.925, 7.459, 24.789], [8.419, 4.656, 24.847], [10.169, 4.973, 23.026], [5.002, 6.653, 21.046], [6.675, 8.756, 24.419], [10.166, 3.502, 24.418], [1.421, 9.9, 24.833], [7.955, 7.135, 17.801], [4.705, 5.659, 15.042], [2.032, 9.32, 17.541], [5.837, 2.02, 15.034], [4.97, 1.123, 17.208], [9.05, 7.982, 18.409], [1.944, 7.959, 16.724], [5.098, 0.901, 15.692], [0.53, 3.936, 17.192], [0.221, 1.483, 16.956], [1.515, 0.235, 15.346], [7.708, 10.148, 17.529], [6.658, 4.096, 15.917], [5.076, 5.624, 17.44], [1.486, 1.069, 21.169], [3.814, 0.461, 15.052], [3.998, 5.892, 16.33], [7.218, 7.907, 16.597], [9.4, 2.929, 18.695], [9.989, 2.798, 17.169], [2.782, 5.037, 16.645], [6.905, 6.866, 18.952], [6.58, 9.365, 16.894], [6.133, 10.025, 15.563], [3.349, 3.914, 19.021]]}, "structure_after_r2SCAN": {"cell_angstrom": [10.5, 10.5, 30.0], "elements": "Si O Si O O O O O O Si O O O O Si Si O Si O Si O O O O Si O Si Si O O Si O O Si Si Si O O O Si O Si O O O Si Si Si Si O O O O O O O O O O O Si Si O O Si O O Si O O O O O O O Hf Hf O O Hf O O O Hf O O Hf O Hf O O Hf O Hf O O Hf Hf O O Hf O O Hf O O O O Hf Hf Hf O O O O O Hf O Hf O O O O O O O O Hf Hf O O O Hf Hf Hf O O O O O O Hf Hf O P O O O O O P P O O Sr O Sr O O O P O O P O O P O O", "tags": "0001010000110101000111100111100111110110010100100001100100011101111000111121211111212121212121111122121121212222111221222221121112212212122212221111111111111111111111111", "positions_angstrom": [[9.522, 5.212, 6.372], [1.116, 10.161, 7.582], [8.882, 2.516, 6.365], [1.518, 9.891, 11.71], [2.77, 6.05, 5.539], [8.194, 2.965, 12.343], [8.828, 3.955, 5.588], [6.67, 3.954, 8.938], [2.35, 8.626, 5.657], [1.227, 9.735, 5.992], [0.406, 7.484, 12.385], [9.094, 5.506, 12.426], [7.623, 1.512, 6.098], [4.594, 8.308, 9.995], [9.323, 7.994, 6.311], [3.388, 4.423, 9.114], [2.025, 3.406, 5.277], [4.542, 7.228, 8.822], [2.175, 1.933, 7.327], [2.691, 0.375, 11.103], [8.561, 1.221, 10.441], [0.766, 1.871, 9.48], [2.308, 1.885, 11.574], [5.944, 7.46, 8.004], [6.15, 8.318, 6.624], [4.084, 10.287, 11.637], [9.403, 7.051, 11.944], [10.277, 8.051, 9.374], [2.779, 0.312, 9.481], [8.635, 5.38, 7.739], [1.447, 2.0, 5.87], [7.391, 9.363, 10.399], [6.178, 2.099, 10.868], [7.232, 9.205, 12.015], [9.236, 4.045, 11.695], [1.328, 2.86, 10.672], [1.71, 0.561, 5.149], [4.27, 3.11, 9.418], [5.802, 8.522, 12.34], [3.375, 7.465, 6.107], [9.518, 6.581, 5.529], [7.528, 1.636, 11.648], [7.717, 8.217, 6.204], [4.242, 5.76, 9.466], [3.365, 7.484, 7.733], [2.111, 4.739, 6.253], [1.581, 8.241, 11.575], [8.258, 4.146, 8.714], [6.875, 0.624, 7.264], [3.033, 4.495, 7.548], [9.944, 7.774, 7.817], [7.393, 0.266, 12.536], [0.222, 3.39, 11.732], [5.924, 9.937, 6.716], [8.842, 2.826, 7.963], [9.92, 9.599, 9.723], [4.935, 7.755, 5.652], [0.576, 4.932, 6.751], [10.242, 9.147, 5.623], [1.292, 7.882, 9.975], [8.484, 10.31, 9.656], [5.8, 2.655, 9.39], [5.98, 1.523, 8.256], [9.338, 7.1, 10.315], [4.408, 8.69, 11.549], [8.945, 4.299, 10.14], [8.356, 8.147, 12.554], [1.67, 0.915, 8.48], [10.326, 1.927, 5.993], [8.086, 10.448, 8.109], [2.065, 4.164, 10.036], [3.092, 7.844, 12.016], [3.172, 1.721, 18.338], [1.325, 7.422, 16.656], [1.502, 5.072, 24.085], [1.745, 10.772, 18.532], [8.507, 6.517, 22.555], [5.397, 9.55, 17.109], [10.261, 0.859, 18.671], [8.294, 10.755, 18.818], [6.811, 1.765, 18.509], [4.97, 1.651, 20.341], [6.75, 2.681, 22.079], [10.283, 2.59, 19.905], [1.495, 2.628, 24.022], [6.738, 4.576, 18.507], [3.251, 3.924, 23.661], [1.514, 6.822, 20.528], [6.752, 3.931, 23.665], [1.272, 3.885, 19.584], [5.005, 10.322, 24.082], [3.142, 3.058, 19.869], [10.249, 7.924, 22.064], [3.063, 8.073, 19.951], [8.432, 1.472, 20.452], [3.577, 9.871, 19.258], [5.002, 0.678, 18.424], [4.926, 5.622, 18.667], [6.755, 10.651, 22.268], [8.508, 10.329, 24.079], [6.668, 3.046, 20.011], [3.255, 5.395, 22.27], [6.422, 9.91, 19.41], [6.943, 8.17, 20.061], [10.252, 10.65, 22.258], [4.916, 4.2, 20.214], [3.25, 2.674, 22.074], [1.214, 9.045, 19.413], [5.005, 1.265, 22.559], [10.255, 9.178, 23.648], [1.503, 1.262, 22.547], [10.244, 2.678, 22.068], [1.599, 8.873, 14.557], [8.973, 3.434, 15.492], [8.444, 6.629, 20.296], [8.503, 2.636, 24.031], [5.005, 6.513, 22.558], [8.639, 3.943, 20.213], [3.256, 9.176, 23.652], [6.765, 7.929, 22.073], [3.258, 7.922, 22.069], [3.257, 10.647, 22.261], [4.999, 5.074, 24.09], [3.628, 7.849, 15.669], [8.75, 9.185, 20.082], [1.504, 7.881, 24.017], [10.435, 6.161, 18.563], [8.666, 5.161, 18.678], [10.274, 7.734, 19.862], [8.515, 7.885, 24.03], [6.754, 5.401, 22.276], [3.271, 6.908, 18.407], [8.503, 1.269, 22.553], [1.504, 6.508, 22.551], [1.756, 5.567, 17.579], [4.998, 2.631, 24.035], [8.267, 6.137, 16.592], [5.01, 7.882, 24.028], [8.504, 5.079, 24.086], [10.254, 5.395, 22.265], [5.068, 7.071, 20.296], [6.76, 9.179, 23.658], [10.25, 3.925, 23.657], [1.506, 10.322, 24.072], [7.88, 7.522, 17.06], [4.817, 6.062, 14.206], [2.22, 9.774, 16.747], [5.961, 2.37, 14.263], [5.085, 1.579, 16.482], [8.976, 8.363, 17.664], [2.135, 8.451, 15.89], [5.153, 1.329, 14.974], [0.625, 4.377, 16.436], [0.376, 1.908, 16.259], [1.531, 0.767, 14.48], [7.717, 10.542, 16.774], [6.803, 4.485, 15.071], [5.16, 5.957, 16.611], [1.57, 1.453, 20.404], [3.836, 0.973, 14.365], [4.113, 6.291, 15.496], [7.16, 8.299, 15.85], [9.518, 3.34, 17.943], [10.119, 3.212, 16.433], [2.863, 5.481, 15.791], [6.807, 7.288, 18.19], [6.562, 9.768, 16.184], [6.076, 10.39, 14.856], [3.37, 4.417, 18.269]]}, "run_times": ["melt and quench of 2 cells with the learned potential PET-MAD, 64 runs (169 atoms): 3,320 to 8,867 s each on 4 vCPUs (AMD EPYC).", "r²SCAN relaxation, 127 runs (169 atoms): 142 to 1,340 s each on 16 vCPUs (AMD EPYC, Intel Xeon).", "HSE06 single point, 4 runs (169 atoms): 420 to 1,516 s each on 16 vCPUs (AMD EPYC, Intel Xeon)."]}